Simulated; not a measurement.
{"formula": "Nb2FeB2", "space_group": "P4/mbm", "property": "electric field gradients and quadrupole couplings", "method": {"name": "r²SCAN", "program": "dft", "known_error": "In our tests on 74 crystals, none a known magnet or with a U, 83 quadrupole couplings lay typically 10% from the measured ones, but small ones can be far off, and in four salts with nearly degenerate d orbitals Fe's Mössbauer splittings were mostly 1.6 to 3 times too large."}, "notes": ["The gradients are for atoms at rest. Vzz is the tensor's principal value of largest size. A coupling is the size of eQVzz/h, for the isotope's tabulated quadrupole moment Q (Stone, IAEA, INDC(NDS)-0833, 2021).", "The gradients are those of the magnetic state, whose order, uneven filling of the orbitals or slight distortion can give a site a gradient or an asymmetry that the structure's symmetry forbids. Where it makes a site's atoms differ, the largest is given. An NQR line leaves out the hyperfine field of that order, which would split it.", "The remaining notes are on the crystal's structure and ground state.", "r²SCAN puts the magnetic metals Cr, Fe and Co too low in energy beside many of their compounds, so one that has been made can seem unstable, most of all where that element is among its competing phases.", "r²SCAN can give a metal moments that are too large, or that the real one lacks, and can choose the wrong order."], "caution": "Some of these results are doubtful; see the notes after them.", "values": {"sites": {"Nb": {"Vzz_1e21_V_per_m2": -2.53, "asymmetry": 0.96, "isotope": "93Nb", "quadrupole_coupling_size_MHz": 19.6, "highest_NQR_line_MHz": 3.01}, "Fe": {"Vzz_1e21_V_per_m2": -0.64, "asymmetry": 0.0}, "B": {"Vzz_1e21_V_per_m2": 0.19, "asymmetry": 0.52, "Vzz_axis": "at right angles to c", "isotope": "11B", "quadrupole_coupling_size_MHz": 0.188, "highest_NQR_line_MHz": 0.098}}}, "structure": {"cell": {"a": 5.914, "c": 3.268}, "sites": [["Nb", "4g", 0.1812, 0.6812, 0], ["Fe", "2b", 0, 0, 0.5], ["B", "4h", 0.3925, 0.8925, 0.5]], "relaxed_in": "r²SCAN", "starting_structure": "a calculated one from the Materials Project"}, "ground_state": {"method": "r²SCAN", "program": "dft", "energy_above_hull_meV_per_atom": 19, "magnetic_order": "antiferromagnetic"}, "notes_on_the_results": {"notes": ["By Löwdin's projections, B's p orbital along the axis of Vzz holds 0.93 electrons, and the two across it 0.90 each on average. These counts move charge from anions to cations, so they compare only between sites with like neighbours, and to about 0.03 electron. So small an imbalance says little about the gradient.", "At Nb and Fe, a coarser mesh of k-points may change the gradient by up to a quarter, or by 0.04 × 10²¹ V/m² where it is small.", "Where the asymmetry is near 1, Vzz's sign and axis say little."]}, "run_times": {"this_property": ["r²SCAN single point with electric field gradients, 2 runs (10 atoms, spin-polarised): 40 s (1,620 k-points) and 72 s (3,332 k-points) on 16 vCPUs.", "r²SCAN single point (10 atoms, 720 k-points, spin-polarised): 33 s on 16 vCPUs (Intel Xeon).", "Together these used 39 vCPU-minutes."]}}